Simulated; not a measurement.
{"formula": "C13H18N2OS", "space_group": "Cc", "property": "electric field gradients and quadrupole couplings", "method": {"name": "r²SCAN+rVV10", "program": "dft", "known_error": "In our tests on 74 crystals, 83 quadrupole couplings of various elements lay typically 10% from the measured ones, and within 25% four times in five, though small ones can be far off."}, "notes": ["The gradients are for atoms at rest. Vzz is the tensor's principal value of largest size. A coupling is the size of eQVzz/h, for the isotope's tabulated quadrupole moment Q (Stone, IAEA, INDC(NDS)-0833, 2021). A site's number counts its element's sites in the structure's order.", "Our tests had no ²H, and no ¹⁴N in a molecule. Where water or a CH₃, NH₃ or NH₄ group turns, a measured coupling is an average, and can be far smaller.", "The remaining notes are on the crystal's structure and ground state.", "In a crystal of molecules, the gap in r²SCAN+rVV10 was typically 35 to 45% narrower than by G₀W₀ in our tests."], "caution": "Some of these results are doubtful; see the notes after them.", "values": {"sites": {"C1": {"Vzz_1e21_V_per_m2": -2.64, "asymmetry": 0.29}, "C2": {"Vzz_1e21_V_per_m2": -0.32, "asymmetry": 0.3}, "C3": {"Vzz_1e21_V_per_m2": 2.52, "asymmetry": 0.17}, "C4": {"Vzz_1e21_V_per_m2": 2.52, "asymmetry": 0.08}, "C5": {"Vzz_1e21_V_per_m2": 3.19, "asymmetry": 0.4}, "C6": {"Vzz_1e21_V_per_m2": 2.28, "asymmetry": 0.21}, "C7": {"Vzz_1e21_V_per_m2": -0.67, "asymmetry": 0.94}, "C8": {"Vzz_1e21_V_per_m2": 1.9, "asymmetry": 0.17}, "C9": {"Vzz_1e21_V_per_m2": -3.45, "asymmetry": 0.22}, "C10": {"Vzz_1e21_V_per_m2": 3.3, "asymmetry": 0.29}, "C11": {"Vzz_1e21_V_per_m2": 2.21, "asymmetry": 0.54}, "C12": {"Vzz_1e21_V_per_m2": 4.34, "asymmetry": 0.05}, "C13": {"Vzz_1e21_V_per_m2": -0.78, "asymmetry": 0.62}, "H1": {"Vzz_1e21_V_per_m2": 2.68, "asymmetry": 0.01, "isotope": "2H", "quadrupole_coupling_size_MHz": 0.185, "highest_NQR_line_MHz": 0.139}, "H2": {"Vzz_1e21_V_per_m2": 2.74, "asymmetry": 0.05, "isotope": "2H", "quadrupole_coupling_size_MHz": 0.189, "highest_NQR_line_MHz": 0.144}, "H3": {"Vzz_1e21_V_per_m2": 2.94, "asymmetry": 0.07, "isotope": "2H", "quadrupole_coupling_size_MHz": 0.203, "highest_NQR_line_MHz": 0.156}, "H4": {"Vzz_1e21_V_per_m2": 2.69, "asymmetry": 0.01, "isotope": "2H", "quadrupole_coupling_size_MHz": 0.186, "highest_NQR_line_MHz": 0.14}, "H5": {"Vzz_1e21_V_per_m2": 2.66, "asymmetry": 0.06, "isotope": "2H", "quadrupole_coupling_size_MHz": 0.184, "highest_NQR_line_MHz": 0.141}, "H6": {"Vzz_1e21_V_per_m2": 2.77, "asymmetry": 0.07, "isotope": "2H", "quadrupole_coupling_size_MHz": 0.191, "highest_NQR_line_MHz": 0.147}, "H7": {"Vzz_1e21_V_per_m2": 2.73, "asymmetry": 0.03, "isotope": "2H", "quadrupole_coupling_size_MHz": 0.189, "highest_NQR_line_MHz": 0.143}, "H8": {"Vzz_1e21_V_per_m2": 2.92, "asymmetry": 0.09, "isotope": "2H", "quadrupole_coupling_size_MHz": 0.202, "highest_NQR_line_MHz": 0.156}, "H9": {"Vzz_1e21_V_per_m2": 2.63, "asymmetry": 0.06, "isotope": "2H", "quadrupole_coupling_size_MHz": 0.182, "highest_NQR_line_MHz": 0.139}, "H10": {"Vzz_1e21_V_per_m2": 2.63, "asymmetry": 0.07, "isotope": "2H", "quadrupole_coupling_size_MHz": 0.182, "highest_NQR_line_MHz": 0.14}, "H11": {"Vzz_1e21_V_per_m2": 2.76, "asymmetry": 0.09, "isotope": "2H", "quadrupole_coupling_size_MHz": 0.191, "highest_NQR_line_MHz": 0.147}, "H12": {"Vzz_1e21_V_per_m2": 2.89, "asymmetry": 0.22, "isotope": "2H", "quadrupole_coupling_size_MHz": 0.2, "highest_NQR_line_MHz": 0.161}, "H13": {"Vzz_1e21_V_per_m2": 2.69, "asymmetry": 0.02, "isotope": "2H", "quadrupole_coupling_size_MHz": 0.186, "highest_NQR_line_MHz": 0.14}, "H14": {"Vzz_1e21_V_per_m2": 2.78, "asymmetry": 0.01, "isotope": "2H", "quadrupole_coupling_size_MHz": 0.192, "highest_NQR_line_MHz": 0.145}, "H15": {"Vzz_1e21_V_per_m2": 2.67, "asymmetry": 0.09, "isotope": "2H", "quadrupole_coupling_size_MHz": 0.185, "highest_NQR_line_MHz": 0.142}, "H16": {"Vzz_1e21_V_per_m2": 2.73, "asymmetry": 0.03, "isotope": "2H", "quadrupole_coupling_size_MHz": 0.189, "highest_NQR_line_MHz": 0.143}, "H17": {"Vzz_1e21_V_per_m2": 2.78, "asymmetry": 0.09, "isotope": "2H", "quadrupole_coupling_size_MHz": 0.192, "highest_NQR_line_MHz": 0.148}, "H18": {"Vzz_1e21_V_per_m2": 2.8, "asymmetry": 0.07, "isotope": "2H", "quadrupole_coupling_size_MHz": 0.194, "highest_NQR_line_MHz": 0.149}, "O": {"Vzz_1e21_V_per_m2": 17.4, "asymmetry": 0.74, "isotope": "17O", "quadrupole_coupling_size_MHz": 10.8, "highest_NQR_line_MHz": 2.97}, "N1": {"Vzz_1e21_V_per_m2": -8.75, "asymmetry": 0.16, "Vzz_axis": "at 84° to its shortest bond (to C)", "isotope": "14N", "quadrupole_coupling_size_MHz": 4.33, "highest_NQR_line_MHz": 3.42}, "N2": {"Vzz_1e21_V_per_m2": -8.28, "asymmetry": 0.39, "Vzz_axis": "at 84° to the line to its nearest atom, an H", "isotope": "14N", "quadrupole_coupling_size_MHz": 4.09, "highest_NQR_line_MHz": 3.47}, "S": {"Vzz_1e21_V_per_m2": 21.4, "asymmetry": 0.6, "isotope": "33S", "quadrupole_coupling_size_MHz": 35.8, "highest_NQR_line_MHz": 19.0}}}, "structure": {"cell": {"a": 10.325, "b": 14.344, "c": 8.88, "beta": 111.81}, "sites": [["C", "4a", 0, 0.0125, 0], ["C", "4a", 0.0083, 0.3075, 0.4409], ["C", "4a", 0.0234, 0.1075, 0.9846], ["C", "4a", 0.0859, 0.0347, 0.6376], ["C", "4a", 0.0933, 0.3092, 0.7463], ["C", "4a", 0.128, 0.1541, 0.1066], ["C", "4a", 0.1377, 0.3628, 0.4521], ["C", "4a", 0.1902, 0.0117, 0.2617], ["C", "4a", 0.2106, 0.1069, 0.2472], ["C", "4a", 0.2561, 0.3449, 0.614], ["C", "4a", 0.2953, 0.4089, 0.8883], ["C", "4a", 0.3943, 0.1117, 0.5051], ["C", "4a", 0.4706, 0.1733, 0.0884], ["H", "4a", 0.0285, 0.2326, 0.4344], ["H", "4a", 0.0675, 0.3277, 0.8504], ["H", "4a", 0.0699, 0.1084, 0.6487], ["H", "4a", 0.1148, 0.4376, 0.4405], ["H", "4a", 0.1225, 0.2351, 0.758], ["H", "4a", 0.1481, 0.2275, 0.0952], ["H", "4a", 0.1741, 0.343, 0.3553], ["H", "4a", 0.2526, 0.027, 0.8688], ["H", "4a", 0.2851, 0.2708, 0.6205], ["H", "4a", 0.3322, 0.0805, 0.5687], ["H", "4a", 0.3481, 0.3852, 0.6251], ["H", "4a", 0.372, 0.4957, 0.7604], ["H", "4a", 0.3837, 0.217, 0.0871], ["H", "4a", 0.4203, 0.175, 0.8297], ["H", "4a", 0.4569, 0.0578, 0.4768], ["H", "4a", 0.438, 0.1004, 0.0875], ["H", "4a", 0.4643, 0.1643, 0.5812], ["H", "4a", 0.4579, 0.3551, 0.377], ["O", "4a", 0.3078, 0.1591, 0.3624], ["N", "4a", 0.2144, 0.3637, 0.7522], ["N", "4a", 0.3947, 0.4662, 0.8729], ["S", "4a", 0.2704, 0.3966, 0.0658]], "relaxed_in": "r²SCAN+rVV10", "starting_structure": "a measured one from the Crystallography Open Database"}, "ground_state": {"method": "r²SCAN+rVV10", "program": "dft", "energy_above_hull_meV_per_atom": 157, "magnetic_order": "none"}, "notes_on_the_results": {"notes": ["By Löwdin's projections, N1's p orbital along the axis of Vzz holds 1.57 electrons, and the two across it 1.17 each on average; N2's p orbital along the axis of Vzz holds 1.62 electrons, and the two across it 1.23 each on average. These counts move charge from anions to cations, so they compare only between sites with like neighbours, and to about 0.03 electron. In our tests such counts followed large changes of a gradient, but not always those of about 10%.", "Where the asymmetry is near 1, Vzz's sign and axis say little."]}, "run_times": {"this_property": ["r²SCAN+rVV10 single point with electric field gradients (70 atoms, 84 k-points): 32 s on 16 vCPUs (AMD EPYC).", "r²SCAN+rVV10 single point (70 atoms, 84 k-points): 78 s on 16 vCPUs (Intel Xeon).", "Together these used 29 vCPU-minutes."]}}